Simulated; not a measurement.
{"formula": "LiCrGe2O6", "space_group": "P2_1/c", "property": "relaxed structure and ground state", "method": {"name": "HSEsol", "program": "dft", "in_general": "The crystal is relaxed with density functional theory in a plane-wave PAW code, using HSEsol, a hybrid of PBEsol with a quarter of exact exchange at short range, with spin. DFT starts from a learned potential's guess (PET-MAD or PET-OMat) where that lies near the starting structure, and from the starting structure too where the guess goes far. A few collinear magnetic orders are tried wherever a moment survives, and the relaxation keeps the starting symmetry unless such an order lowers it. All this is at 0 K, for perfectly ordered crystals, without zero-point energy, spin–orbit coupling, a Hubbard U or long-range dispersion forces. Here r²SCAN relaxes each crystal first and searches its magnetic orders. HSEsol then relaxes it again on a coarser k-mesh, and its energy is corrected to the usual mesh by the change that r²SCAN shows between the two. In HSE06, where we tested it, that leaves an error of about 2 meV per atom in an insulator, and up to 20 in a metal. Where both functionals give a crystal no moments and a gap of over 0.15 eV, and r²SCAN shows that the coarser mesh displaces its structure, that is corrected in the same way.", "caveats": ["HSEsol keeps HSE06's screening length, which HSE06's authors chose partly by its agreement with 13 solids' measured band gaps, and this crystal may have been among them."]}, "structure": {"cell": {"a": 9.445, "b": 8.659, "c": 5.306, "beta": 103.05}, "sites": [["Li", "4e", 0.2436, 0.0097, 0.4611], ["Cr", "4e", 0.2485, 0.66, 0.4597], ["Ge", "4e", 0.0547, 0.1584, 0.826], ["Ge", "4e", 0.4531, 0.1555, 0.2272], ["O", "4e", 0.1129, 0.1868, 0.1603], ["O", "4e", 0.1326, 0.5062, 0.2439], ["O", "4e", 0.1363, 0.6684, 0.7393], ["O", "4e", 0.3569, 0.6674, 0.1829], ["O", "4e", 0.3821, 0.2076, 0.4929], ["O", "4e", 0.3856, 0.5264, 0.6682]], "relaxed_in": "HSEsol", "starting_structure": "a measured one from the Crystallography Open Database", "before_relaxation": {"space_group": "P2_1/c", "cell": {"a": 9.52, "b": 8.719, "c": 5.341, "beta": 103.15}, "sites": [["Li", "4e", 0.2429, 0.0141, 0.4639], ["Cr", "4e", 0.2487, 0.6599, 0.4614], ["Ge", "4e", 0.0542, 0.1584, 0.8246], ["Ge", "4e", 0.4532, 0.1556, 0.2266], ["O", "4e", 0.1129, 0.1891, 0.1577], ["O", "4e", 0.1308, 0.5072, 0.2447], ["O", "4e", 0.1359, 0.6679, 0.7409], ["O", "4e", 0.3573, 0.6675, 0.1841], ["O", "4e", 0.3824, 0.2094, 0.4903], ["O", "4e", 0.3858, 0.5259, 0.6688]]}}, "values": {"volume_Å3_per_atom": 10.57, "density_g_per_cm3": 4.72, "formation_energy_eV_per_atom": -2.04, "band_gap_eV": 4.57, "least_direct_gap_eV": 4.71, "magnetic_order": "ferromagnetic", "net_spin_moment_μB_per_formula_unit": 3.0, "largest_atomic_spin_moment_μB": 2.38}, "measured": ["Measured at 295 K: a = 9.520 Å, b = 8.719 Å, c = 5.341 Å and β = 103.15° (Redhammer et al., Acta Crystallographica C, 2008; COD 2016855). The relaxed volume is 2.1% smaller. In the measured cell, the relaxed fractional coordinates put every atom within 0.05 Å of its measured place."], "notes_on_the_results": {"notes": ["Relaxed LiCrGe₂O₆: space group P2_1/c, 40 atoms in the primitive cell, 10.57 Å³ per atom, 4.72 g/cm³", "Neighbours: Li has 6 O at 2.02 to 2.35 Å [LiO₆ octahedron, uneven bonds, angles 74 to 114°]. Cr has 6 O at 1.90 to 2.03 Å [CrO₆ octahedron, angles 80 to 98°]. Ge1 and Ge2 have 4 O at 1.70 to 1.76 Å [GeO₄ tetrahedron, angles 101 to 118°]. O1 and O5 have 2 Ge at 1.74 to 1.76 Å (123 to 127° apart) and 1 Li at 2.14 to 2.35 Å. O2 has 1 Ge at 1.71 Å, 1 Cr at 1.93 Å and 1 Li at 2.02 Å. O3 and O4 have 1 Ge at 1.75 to 1.76 Å, 2 Cr at 1.97 to 2.03 Å and 1 Li at 2.06 to 2.08 Å. O6 has 1 Ge at 1.70 Å, 1 Cr at 1.90 Å (Ge–O–Cr 148°) and 1 Li at 2.29 Å. The shortest Li–Ge distance is 2.86 Å, Li–Cr 3.02 Å, Cr–Cr 3.08 Å, Ge–Ge 3.09 Å and Cr–Ge 3.19 Å.", "Formation energy: −2.040 eV per atom, from bcc Li (space group Im-3m), antiferromagnetic bcc Cr (space group Im-3m), Ge (space group Fd-3m) and O₂ molecules.", "Magnetism: undecided, since HSEsol can't rank its best parallel and opposed orders. The results here are for the one that is ferromagnetic, with a net moment of 3.00 μB per formula unit (μ₀M = 0.331 T). The moments within atomic spheres, whose radii are about 0.4 of each atom's shortest bond and so grow with it, are Cr 2.38 μB. r²SCAN searched the magnetic orders from 15 collinear starts, and its best with opposed spins was then relaxed in HSEsol, as were parallel spins. In HSEsol it lies 0.4 meV per Cr below them, which is too little to rank them. In r²SCAN itself, the best order with opposed spins lies 0.4 meV per Cr below parallel spins.", "r²SCAN had relaxed the crystal to 10.83 Å³ per atom.", "Band gap (HSEsol): 4.57 eV, indirect, from a point near k = (0.5, 0.42, 0) to a point near k = (0.37, 0, −0.4). Both edges belong to the majority spin. The least direct gap within one spin is 4.71 eV, at a point near k = (0.37, 0, −0.4). On this structure r²SCAN's gap is 2.78 eV, and its least direct gap within one spin is 2.86 eV. Here k is in the reciprocal axes of the conventional cell."]}, "run_times": {"this_calculation": ["r²SCAN single point, 25 runs (spin-polarised): from 7 s (40 atoms, 16 k-points, light settings) to 1.8 min (80 atoms, 60 k-points) on 16 vCPUs, summing to 15 min.", "r²SCAN single point, 2 runs (40 atoms): 13 s (16 k-points, light settings) and 29 s (8 k-points, spin-polarised) on 4 vCPUs.", "r²SCAN relaxation, 2 runs (spin-polarised): 38 s (40 atoms, 24 k-points, 6 steps) and 6.2 min (80 atoms, 60 k-points, 5 steps) on 16 vCPUs (Intel Xeon).", "HSEsol single point, 2 runs (40 atoms, 8 k-points, spin-polarised): 4.7 to 6.9 min each on 16 vCPUs.", "HSEsol single point, 2 runs (80 atoms, 4 k-points, spin-polarised): 4.8 to 13 min each on 32 vCPUs.", "PBEsol+U single point (40 atoms, 6 k-points, spin-polarised): 16 s on 4 vCPUs (Intel Xeon).", "PBEsol+U single point (80 atoms, 6 k-points, spin-polarised): 17 s on 16 vCPUs (AMD EPYC).", "HSEsol relaxation (80 atoms, 4 k-points, spin-polarised, 5 steps): 29 min on 32 vCPUs (Intel Xeon).", "HSEsol relaxation (40 atoms, 8 k-points, spin-polarised, 5 steps): 17 min on 16 vCPUs (Intel Xeon).", "r²SCAN single point with band energies, 3 runs (40 atoms, 96 k-points, spin-polarised): from 57 s (bands at 23 k-points) to 84 s (bands at 68 k-points) on 16 vCPUs (Intel Xeon), summing to 3.6 min.", "HSEsol single point with band energies (40 atoms, 20 k-points, bands at 2 k-points, spin-polarised): 9.2 min on 16 vCPUs (Intel Xeon).", "Together these used 42 vCPU-hours."]}}